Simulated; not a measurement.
{"formula": "Mn2O3F", "space_group": "C2", "property": "relaxed structure and formation energy", "method": {"name": "r²SCAN+U (U = 1.7 eV on Mn)", "program": "dft", "known_error": "On oxides and halides with a U in our tests, it missed measured formation enthalpies by 0.03 eV per atom and volumes by 1% on average. Its competing phases and elements may have used any of our builds. Put on one zero, their energies agreed within 0.13 meV per atom in nine of ten, but about one magnetic run in fifty ended in another state."}, "notes": ["A learned potential took the relaxation's first steps, and DFT finished it. No distortion of lower symmetry was looked for, except any that an order of spins or orbitals brings, so the crystal may be unstable against one.", "The hull is built from a list of measured and predicted phases of these elements, in the same method. Most of those were relaxed by a learned potential and then loosely by DFT, which in a few left the potential's cell as it was.", "The energies of the metals with a U, and of O₂, F₂ and Cl₂, each have a shift that is fitted to measured formation enthalpies.", "In our tests on fluorides of Cr and Co, the method favoured the metal's higher valence by about 0.2 eV per metal atom, which bears on the energy above the hull.", "The states at the Fermi level are averaged over about 0.1 eV.", "A label such as Mn1 counts that element's sites, in the structure's order.", "The formation energy is relative to Mn's fitted energy, O₂'s fitted energy and F₂'s fitted energy.", "The relaxed crystal is itself among the listed phases, one from the Materials Project.", "r²SCAN+U can choose the wrong magnetic order, or give one to a crystal that really has none."], "caution": "Some of these results are doubtful; see the notes after them.", "structure": {"cell": {"a": 8.579, "b": 6.502, "c": 6.908, "beta": 110.7}, "sites": [["Mn", "2a", 0, 0, 0], ["Mn", "2b", 0, 0.9911, 0.5], ["Mn", "4c", 0.1658, 0.4709, 0.1653], ["Mn", "4c", 0.1675, 0.4506, 0.6658], ["O", "2a", 0, 0.2848, 0], ["O", "4c", 0.0634, 0.4551, 0.3715], ["O", "4c", 0.0997, 0.9765, 0.2958], ["O", "4c", 0.1751, 0.1648, 0.6718], ["O", "4c", 0.2316, 0.98, 0.0415], ["F", "2a", 0, 0.7, 0], ["F", "4c", 0.1553, 0.7556, 0.6548]], "relaxed_in": "r²SCAN+U (U = 1.7 eV on Mn)", "before_relaxation": {"source": "a calculated one from the Materials Project", "space_group": "C2", "cell": {"a": 8.766, "b": 6.624, "c": 7.043, "beta": 110.68}, "sites": [["Mn", "2a", 0, 0, 0], ["Mn", "2b", 0, 0.9885, 0.5], ["Mn", "4c", 0.1654, 0.4705, 0.1646], ["Mn", "4c", 0.1674, 0.4506, 0.6659], ["O", "2a", 0, 0.2854, 0], ["O", "4c", 0.0632, 0.4589, 0.372], ["O", "4c", 0.1004, 0.9736, 0.2958], ["O", "4c", 0.1736, 0.1636, 0.6726], ["O", "4c", 0.2312, 0.9787, 0.0418], ["F", "2a", 0, 0.697, 0], ["F", "4c", 0.1587, 0.7565, 0.6574]]}}, "values": {"formation_energy_eV_per_atom": -2.073, "energy_above_hull_meV_per_atom": 42, "band_gap_eV": 0.0, "states_at_fermi_level_per_eV_per_atom": 0.08, "unenhanced_sommerfeld_coefficient_mJ_per_K2_per_mol_of_atoms": 0.19, "density_g_per_cm3": 4.89, "volume_Å3_per_atom": 10.01, "magnetic_order": "ferromagnetic", "kind_of_order_is_decided_in_this_method": false, "net_moment_μB_per_formula_unit": 7.0, "dimensions_of_bonding": 3, "is_polar": true, "nearest_neighbours_Å": {"Mn–O": 1.85, "Mn–F": 1.95}, "neighbours": {"Mn1 and Mn4": "5 O at 1.85 to 1.93 Å and 1 F at 1.95 to 1.99 Å [MnO₅F octahedron, angles 77 to 103°]", "Mn2 and Mn3": "4 O at 1.89 to 1.93 Å and 2 F at 2.06 to 2.12 Å [MnO₄F₂ octahedron, angles 83 to 108°]", "O1, O2, O3, O4 and O5": "3 Mn at 1.85 to 1.93 Å", "F1 and F2": "3 Mn at 1.95 to 2.12 Å"}, "shortest_distances_of_other_pairs_Å": {"Mn–Mn": 2.95}, "lowest_mixture_of_other_formulas": [{"formula": "MnO2", "space_group": "P4_2/mnm", "share_of_atoms": 0.75, "formation_energy_eV_per_atom": -1.836, "structure_is_from": "the Materials Project"}, {"formula": "MnF2", "space_group": "P4_2/mnm", "share_of_atoms": 0.25, "formation_energy_eV_per_atom": -2.953, "structure_is_from": "the Materials Project"}], "energy_above_that_mixture_meV_per_atom": 42}, "notes_on_the_results": {"notes": ["Through their 5 O and 1 F, Mn1 and Mn4 each share edges with 2 Mn, and corners with 8 Mn (Mn–O/F–Mn 124 to 141°). Through their 4 O and 2 F, Mn2 and Mn3 each share edges with 2 Mn, and corners with 8 Mn (Mn–O/F–Mn 124 to 141°).", "Another structure of this formula, one from the Materials Project in space group Amm2, lies 8 meV per atom below the crystal. That structure has a formation energy of −2.081 eV per atom and 10.4 Å³ per atom, and is listed with 6 atoms in its primitive cell. On its own mesh of k-points, that structure's gap is 0.7 eV in r²SCAN+U (a full calculation may find another magnetic order, and a gap that differs by about 1 eV).", "The gap depends on the magnetic order: on the k-points of the final runs in r²SCAN+U, an order with opposed spins at +9.5 meV per Mn has a gap of about 0.5 eV, where the given order has none.", "Occupations of the d shells' natural orbitals, out of 1 for each spin, with U = 1.7 eV on Mn: Mn1, majority 0.99 × 3, 0.53 × 2 and minority 0.30, 0.25, 0.13, 0.12, 0.07; Mn2, majority 0.99 × 2, 0.98, 0.87, 0.50 and minority 0.24, 0.16, 0.10, 0.08, 0.05; Mn3, majority 0.99 × 2, 0.98, 0.95, 0.51 and minority 0.24, 0.12, 0.09, 0.06, 0.05; Mn4, majority 0.99 × 3, 0.54, 0.53 and minority 0.30, 0.24, 0.13, 0.12, 0.07.", "The electrons with a U may settle in several states, and this is the lowest that a search found in this cell.", "It has no gap, as the valence and conduction bands overlap, by at least 0.25 eV.", "The crystal comes out as a metal with its U, which suits insulators: a U favours moments, and an order of charges or orbitals that would open a gap can be missed."]}, "run_times": {"relaxation_and_ground_state": ["The learned potential PET-OMat, first guess at the structure, which DFT may not use (18 atoms): 10 s on 4 vCPUs (AMD EPYC).", "r²SCAN+U single point, 12 runs (18 atoms, spin-polarised): from 14 s (32 k-points, light settings) to 56 s (48 k-points) on 4 vCPUs (Intel Xeon), summing to 7.2 min.", "r²SCAN+U single point, 27 runs (spin-polarised): from 8 s (18 atoms, 147 k-points, light settings) to 69 s (36 atoms, 120 k-points) on 16 vCPUs, summing to 13 min.", "r²SCAN+U search for the lowest filling of the orbitals, 2 runs (18 atoms, 18 k-points, spin-polarised, light settings): 31 to 57 s each on 4 vCPUs (Intel Xeon).", "r²SCAN+U relaxation, 7 runs (spin-polarised): from 23 s (18 atoms, 147 k-points, 7 steps) to 91 s (18 atoms, 245 k-points, 7 steps) on 16 vCPUs, summing to 5.0 min.", "r²SCAN+U single point with band energies, 4 runs (18 atoms, 486 k-points, spin-polarised): from 74 s (bands at 15 k-points) to 4.1 min (bands at 320 k-points) on 16 vCPUs (Intel Xeon), summing to 9.0 min.", "Together these used 7.7 vCPU-hours."]}}